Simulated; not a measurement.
{"formula": "Cr2P5O16", "space_group": "P2/c", "property": "surface energy and band edges", "of": {"face": "(0 1 0)", "termination": "2 O, with 2 P at 1.55 Å, 4 O at 1.85 Å, 2 O at 2.24 Å and P at 2.88 Å beneath it as cut"}, "method": {"name": "r²SCAN on a slab", "program": "dft"}, "notes": ["The cut isn't flat, but goes round some atoms.", "The cut breaks 4.3 P–O (1.61 Å) bonds per nm², for the two new faces together.", "The slab is bare and stoichiometric. A learned potential (PET-OMat) chose its cut and starting positions, from which r²SCAN relaxed it, with its middle held.", "The remaining notes are on the crystal's structure and ground state.", "r²SCAN can choose the wrong magnetic order, or give one to a crystal that really has none."], "caution": "Some of these results are doubtful; see the notes after them.", "values": {"surface_energy_J_per_m2": null, "ionisation_energy_eV": null, "electron_affinity_eV": null}, "structure": {"cell": {"a": 4.969, "b": 6.66, "c": 18.634, "beta": 90.81}, "sites": [["Cr", "4g", 0.2456, 0.1808, 0.4071], ["P", "2e", 0, 0.2612, 0.25], ["P", "4g", 0.2438, 0.1246, 0.5762], ["P", "4g", 0.2642, 0.4601, 0.1308], ["O", "4g", 0.0461, 0.05, 0.9291], ["O", "4g", 0.0662, 0.3576, 0.0821], ["O", "4g", 0.1489, 0.1429, 0.3056], ["O", "4g", 0.2048, 0.4108, 0.2129], ["O", "4g", 0.2231, 0.3065, 0.6327], ["O", "4g", 0.3363, 0.2145, 0.5061], ["O", "4g", 0.4345, 0.0226, 0.111], ["O", "4g", 0.4429, 0.4207, 0.3818]], "relaxed_in": "r²SCAN", "starting_structure": "a calculated one from the Materials Project", "slab": {"atoms": 92, "thickness_A": 13.3, "surface_cell": {"a": 4.97, "b": 18.63, "gamma": 89.2}}}, "ground_state": {"method": "r²SCAN", "program": "dft", "energy_above_hull_meV_per_atom": 1, "magnetic_order": "ferromagnetic", "kind_of_order_is_decided_in_this_method": false}, "notes_on_the_results": {"notes": ["More than 3.5 Å below the face, neighbouring atoms move 0.5 Å against each other as the slab relaxes, so it may no longer be a piece of this crystal. So its figures are unreliable, and none is given as a value.", "In r²SCAN+U (U = 1 eV on Cr) the crystal has a gap of 0.20 eV. Here it's relaxed and cut without the U, which our slabs keep only for closed shells, or for magnets with a clear gap. The slab's d or f electrons may still have settled in other orbitals than the crystal's, which isn't checked directly.", "The remaining notes are on the crystal's structure and ground state.", "The magnetic order is undecided, since the lowest states are too close to rank with confidence.", "Without a U, the gap in r²SCAN of a compound with moments on an open d shell can be several times too narrow."], "on_the_method": {"known_error": "None applies, since it gives no value."}}, "run_times": {"this_property": ["The learned potential PET-OMat, first guess at the structure, which DFT may not use (46 atoms): 14 s on 4 vCPUs (AMD EPYC).", "The learned potential PET-OMat, screening and relaxations of candidate slabs, 5 runs: from 8 s (at most 96 atoms) to 15 min (at most 200 atoms, 9 faces) on 16 vCPUs (Intel Xeon), summing to 29 min.", "r²SCAN relaxation in a fixed cell, 9 runs (spin-polarised, cell with vacuum): from 46 s (46 atoms, 20 k-points, 8 steps) to 11 min (138 atoms, 8 k-points, 9 steps) on 16 vCPUs, summing to 44 min.", "r²SCAN relaxation in a fixed cell (230 atoms, 12 k-points, spin-polarised, cell with vacuum, 5 steps): 10 min on 32 vCPUs (Intel Xeon).", "r²SCAN single point, 11 runs (spin-polarised): from 49 s (92 atoms, 12 k-points, cell with vacuum) to 20 min (230 atoms, 27 k-points, cell with vacuum) on 16 vCPUs, summing to 71 min.", "r²SCAN single point (46 atoms, 396 k-points, spin-polarised): 97 s on 16 vCPUs (AMD EPYC).", "r²SCAN single point, 2 runs (46 atoms, spin-polarised): 4 s (72 k-points) and 7 s (378 k-points) on one H100 GPU.", "HSE06 single point with band energies, 2 runs (46 atoms, 18 k-points, bands at 2 k-points, spin-polarised): 1.8 to 2.1 min each on 32 vCPUs (Intel Xeon).", "PBEsol+U single point, 2 runs (46 atoms, 9 k-points, spin-polarised): 12 to 28 s each on 4 vCPUs.", "PBEsol+U search for the lowest filling of the orbitals (46 atoms, 9 k-points, spin-polarised, light settings): 6.2 min on 4 vCPUs (AMD EPYC 9R45).", "HSE06 single point with band energies (46 atoms, 18 k-points, bands at 5 k-points, spin-polarised): 2.8 min on 32 vCPUs (Intel Xeon).", "r²SCAN single point with band energies, 4 runs (spin-polarised): from 29 s (46 atoms, 18 k-points, bands at 1 k-point) to 8.5 min (230 atoms, 27 k-points, bands at 10 k-points, cell with vacuum) on 16 vCPUs, summing to 18 min.", "HSE06 single point, 2 runs (spin-polarised, cell with vacuum): 9.3 min (46 atoms, 20 k-points) and 49 min (92 atoms, 10 k-points) on 16 vCPUs (Intel Xeon).", "HSE06 single point (138 atoms, 8 k-points, spin-polarised, cell with vacuum): 57 min on 32 vCPUs (Intel Xeon).", "Together these used 99 vCPU-hours and 11 s of an H100.", "These runs were for 4 cuts of its faces together."]}}